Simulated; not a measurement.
{"formula": "NiPd4Pt", "space_group": "C2/m", "property": "orbital make-up of the electronic states", "method": {"name": "r²SCAN, with Löwdin's projections of the states", "program": "our DFT code", "known_error": "In our tests on 61 crystals, our DFT code and VASP agreed within 0.05 eV on a centre and 1 point on a share nine times in ten, but another choice of orbitals often changes a share by 10 to 60% of itself, and typically moves a centre by 0.1 eV, or by 0.3 for an early metal's d and 0.7 for a metal's p."}, "notes": ["Our DFT code projects the states on free atoms' orbitals, made orthogonal by Löwdin's method, and our own script averages over energy, so counts and shares are approximate.", "A shell's centre is the mean energy of the middle 80% of its filled states, over all its element's atoms, and its marks are the means around their 10% and 90% points. Its count includes its share of the bonds, so a formally empty shell has one too.", "Energies are from the Fermi level, and states are counted down to −12 eV. A shell may have gaps between its marks, so its centre is a mean and needn't be a level. Weight in a distant band can pull a mark far out, and the centre too.", "Densities of states are of both spins, and are converged to about 5%, except beside narrow peaks and in dips. Those at the Fermi level are averaged over about 0.1 eV, so beside a steep edge they take in its tail.", "The rest of the states lies in shells that aren't named, such as most elements' outer s, or in no orbital, as between the atoms. Most metals' empty p shells aren't projected on, so their neighbours' counts and shares take in part of that weight.", "These states are calculated without spin–orbit coupling, which would split Pt 5d.", "The remaining notes are on the crystal's structure and ground state.", "r²SCAN can give a metal moments that are too large, or that the real one lacks, and can choose the wrong order."], "values": {"filled_shells": {"Ni 3d": {"electrons_per_atom": 8.6, "centre_eV": -2.55, "lower_mark_eV": -4.5, "upper_mark_eV": -0.9}, "Pd 4d": {"electrons_per_atom": 9.3, "centre_eV": -2.77, "lower_mark_eV": -5.0, "upper_mark_eV": -0.7}, "Pt 5d": {"electrons_per_atom": 9.0, "centre_eV": -3.22, "lower_mark_eV": -5.4, "upper_mark_eV": -0.7}}, "states_at_the_fermi_level_per_eV_per_atom": 1.01, "mean_states_per_eV_per_atom_in_ranges_from_the_fermi_level": {"−1.5 to 0 eV": 1.54, "−0.3 to 0 eV": 1.02, "0 to 0.3 eV": 0.95, "0 to 1.5 eV": 0.54}, "shares_at_the_fermi_level_percent": {"Pd 4d": 64, "Pt 5d": 17, "Ni 3d": 11, "the rest": 8}, "states_at_the_fermi_level_per_eV_per_atom_of_its_element": {"Ni 3d": 0.66, "Pd 4d": 0.97, "Pt 5d": 1.02}}, "structure": {"cell": {"a": 14.082, "b": 2.753, "c": 4.733, "beta": 108.73}, "sites": [["Ni", "2a", 0, 0, 0], ["Pd", "4i", 0.1661, 0, 0.5014], ["Pd", "4i", 0.3392, 0, -0.002], ["Pt", "2d", 0, 0.5, 0.5]], "relaxed_in": "r²SCAN", "starting_structure": "a calculated one from the Alexandria database"}, "ground_state": {"method": "r²SCAN", "program": "our DFT code", "energy_above_hull_meV_per_atom": 19, "magnetic_order": "ferromagnetic"}, "notes_on_the_results": {"notes": ["Within 1.5 eV of the Fermi level the density of states, per eV and atom and averaged over about 0.1 eV, is highest (1.87) at −0.90 eV. Within 1.5 eV of the Fermi level it is lowest (0.25) at the upper end of that range."]}, "run_times": {"this_property": ["Our DFT code, r²SCAN single point with density of states, 2 runs (6 atoms, 8,640-point k-mesh for the density of states, spin-polarised): 2.4 min (1,352 k-points) and 6.0 min (4,800 k-points) on 16 vCPUs (AMD EPYC)."]}}